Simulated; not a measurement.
{"material": "amorphous Ti₀.₇Ca₀.₃O₁.₇ on 4H-SiC", "family": "amorphous insulators on GaN and silicon carbide", "design": {"channel": "4H-SiC", "host": "Ti", "guest": "Ca", "share": 0.3, "nitrogen": 0}, "what": "one cell of amorphous Ti₀.₇Ca₀.₃O₁.₇", "formula": "Ca12Ti28O68", "method": "Quenched from the melt with the learned potential PET-MAD, which also gave the vibrations, and relaxed with its cell in r²SCAN (our DFT code). The gap with vibrations is from one snapshot, so its difference from the gap at rest is noisy. A gap is at Γ. It passes over one filled level for every 20 anions, and up to as many empty ones that are spread over fewer than ten atoms. The number of empty levels that are passed over is 2 in r²SCAN, 2 in HSE06, and in dielectric-dependent PBE0 2 at rest and 3 in the snapshot. So those four gaps may not all end on the same level. With 2 empty levels passed over in each, and the same filled ones, the gaps would be 3.60, 4.78, 5.44 and 4.99 eV. Our DFT code is version 0.2.0, and VASP is version 6.6.1, in our patched build r10. PET-MAD gives forces in two ways, as the gradient of its energy and by a quicker direct prediction, which needn't agree with it. This cell was quenched with the gradient, and the glasses in the method's own check against measurements with the direct forces. The optical permittivity is from r²SCAN in VASP.", "check_against_measurements": {"summary": "Barriers for holes were compared with 18 photoemission values from three groups, mostly of simple oxides on GaN. A change of insulator within one group's values was 0.63 eV off, against 1.03 eV for predicting no change, but among the metal oxides alone it was hardly better than predicting no change. Barriers for electrons failed the same check (1.6 eV off, no better than no change), and oxynitrides, the interface's own dipole and the other properties are unchecked.", "properties": {"barrier for holes": {"bar": "missed, with an error in a change of 0.63 eV, where 0.5 was allowed and predicting no change gives 1.03", "least_change_taken_as_resolved": "0.65 eV"}}, "failed": {"barrier for electrons": "an error in a change of 1.63 eV, against a bar of 0.50 and 1.60 for predicting no change"}}, "known_limit": "Against 12 measured cases on GaN and SiC, ten of this method's conduction edges were within about 0.8 eV, as often high as low. MgO's was about 3 eV too low, and that of an oxide of Al and Ti 1.5 eV too high. So a change in the barrier for electrons between insulators was no better than predicting none.", "caveats": ["By our own rule, a cell is partly crystallised if its cations' strongest Bragg peak is over half a perfect crystal's. Glassy ones have 0.15 to 0.4 of it, and some lie between.", "The hybrid's gaps of these glasses can miss those of real films by about 2 eV either way. Silica's is 9.9 eV against a measured 8.9 (Afanas'ev and Stesmans, 2000), and MgO's barriers on GaN are 2.3 eV for holes and 0.1 for electrons, against a measured 1.2 and 2.8 (Supardan and colleagues, 2019)."], "quench_ps": 14.1, "partly_crystallised": false, "density_g_cm3": 3.249, "optical_permittivity_zz": 4.188, "gap_ev": {"r2scan": 3.598, "hse06": 4.78, "dielectric_dependent_pbe0": 5.443, "dielectric_dependent_pbe0_with_vibrations": 5.05}, "cations": {"Ca": {"anions_around": 6.667, "median_bond_angstrom": 2.423}, "Ti": {"anions_around": 5.393, "median_bond_angstrom": 1.917}}, "largest_force_left_ev_angstrom": 0.052, "structure_from_learned_potential": {"lattice_angstrom": [[11.505, 0.0, 0.0], [0.0, 11.505, 0.0], [0.0, 0.0, 11.505]], "sites_fractional": [["O", 0.9415, 0.065, 0.1746], ["O", 0.2796, 0.8152, 0.3361], ["Ca", 0.5717, 0.3735, 0.3791], ["O", 0.801, 0.8753, 0.2799], ["O", 0.3692, 0.5948, 0.7297], ["O", 0.5388, 0.4304, 0.7943], ["O", 0.6898, 0.4658, 0.965], ["O", 0.5304, 0.1778, 0.293], ["O", 0.2429, 0.8039, 0.8453], ["Ti", 0.0764, 0.3402, 0.9449], ["O", 0.8177, 0.1412, 0.3909], ["Ti", 0.353, 0.5945, 0.11], ["O", 0.3731, 0.7507, 0.0525], ["Ti", 0.6624, 0.3115, 0.8635], ["O", 0.2299, 0.0483, 0.238], ["Ti", 0.8536, 0.1465, 0.0775], ["O", 0.2091, 0.606, 0.0403], ["Ti", 0.5679, 0.21, 0.1381], ["Ti", 0.0327, 0.5718, 0.8408], ["O", 0.8626, 0.3048, 0.5523], ["O", 0.4497, 0.6918, 0.47], ["O", 0.8755, 0.0197, 0.9577], ["Ti", 0.1541, 0.3353, 0.6994], ["Ti", 0.5542, 0.453, 0.0481], ["Ti", 0.3606, 0.1434, 0.2906], ["Ca", 0.0898, 0.8832, 0.6324], ["O", 0.1961, 0.567, 0.4596], ["O", 0.7844, 0.7265, 0.4359], ["Ti", 0.8705, 0.4509, 0.6101], ["O", 0.0162, 0.7436, 0.505], ["Ti", 0.6801, 0.7614, 0.2796], ["Ti", 0.7447, 0.9573, 0.6106], ["Ti", 0.3524, 0.2759, 0.0024], ["Ca", 0.6872, 0.0423, 0.892], ["Ca", 0.9281, 0.8814, 0.1158], ["O", 0.4274, 0.8376, 0.7068], ["O", 0.3641, 0.0674, 0.435], ["O", 0.1194, 0.0054, 0.4731], ["O", 0.5341, 0.2868, 0.9861], ["Ca", 0.7006, 0.5633, 0.7831], ["O", 0.1507, 0.2241, 0.5717], ["O", 0.1455, 0.4474, 0.8309], ["Ti", 0.8648, 0.2754, 0.3382], ["Ca", 0.8316, 0.4612, 0.1055], ["O", 0.5831, 0.6893, 0.8854], ["O", 0.6793, 0.1006, 0.1166], ["O", 0.6973, 0.8969, 0.7532], ["Ca", 0.1607, 0.3718, 0.4308], ["Ca", 0.9617, 0.1243, 0.5434], ["O", 0.5029, 0.4832, 0.5445], ["Ti", 0.0763, 0.6092, 0.5564], ["O", 0.6186, 0.1952, 0.7676], ["O", 0.1464, 0.8479, 0.1107], ["Ti", 0.171, 0.9011, 0.2617], ["O", 0.6331, 0.6004, 0.3602], ["O", 0.4042, 0.1684, 0.1182], ["O", 0.9069, 0.5568, 0.7447], ["O", 0.2552, 0.7656, 0.5631], ["Ti", 0.3093, 0.6738, 0.4034], ["Ti", 0.9043, 0.8281, 0.4077], ["O", 0.7693, 0.4077, 0.3512], ["O", 0.3336, 0.1997, 0.8787], ["O", 0.7861, 0.1012, 0.6492], ["O", 0.1224, 0.6527, 0.7084], ["O", 0.598, 0.3711, 0.1777], ["O", 0.8446, 0.2792, 0.1763], ["Ti", 0.2337, 0.0872, 0.534], ["Ca", 0.4406, 0.8919, 0.5014], ["O", 0.7588, 0.3725, 0.7365], ["O", 0.7357, 0.5253, 0.5612], ["O", 0.1347, 0.0172, 0.9264], ["O", 0.6589, 0.7859, 0.1158], ["O", 0.0247, 0.8575, 0.299], ["Ti", 0.0128, 0.0819, 0.8696], ["O", 0.8819, 0.9312, 0.5235], ["Ca", 0.3148, 0.0002, 0.8474], ["Ca", 0.0996, 0.1884, 0.1831], ["O", 0.6241, 0.968, 0.5228], ["Ti", 0.2945, 0.7283, 0.7095], ["O", 0.9893, 0.2165, 0.0056], ["Ti", 0.5897, 0.6146, 0.5188], ["O", 0.1949, 0.3116, 0.0484], ["O", 0.6112, 0.2602, 0.5264], ["O", 0.8384, 0.6126, 0.2384], ["O", 0.9408, 0.5344, 0.4783], ["Ti", 0.1839, 0.752, 0.9882], ["O", 0.9778, 0.4664, 0.9674], ["O", 0.9991, 0.0263, 0.7257], ["Ti", 0.4315, 0.4558, 0.6883], ["O", 0.0383, 0.707, 0.9281], ["O", 0.3876, 0.4466, 0.0335], ["O", 0.289, 0.2709, 0.3196], ["O", 0.0212, 0.2796, 0.3429], ["Ti", 0.5362, 0.7654, 0.0203], ["O", 0.7613, 0.2293, 0.9472], ["O", 0.0742, 0.2411, 0.8067], ["Ca", 0.6726, 0.0299, 0.3309], ["O", 0.0634, 0.4351, 0.615], ["O", 0.5298, 0.898, 0.9207], ["Ti", 0.8047, 0.5623, 0.38], ["O", 0.5708, 0.8491, 0.3286], ["O", 0.3087, 0.3589, 0.6689], ["O", 0.263, 0.0066, 0.6592], ["Ti", 0.5653, 0.8063, 0.7754], ["O", 0.6124, 0.6991, 0.6538], ["O", 0.3344, 0.5895, 0.2671], ["Ti", 0.7119, 0.2445, 0.6321], ["O", 0.5249, 0.6016, 0.0998]]}, "structure_after_r2scan": {"lattice_angstrom": [[11.289, -0.167, -0.104], [-0.167, 12.005, 0.155], [-0.104, 0.155, 10.975]], "sites_fractional": [["O", 0.9099, 0.0629, 0.1907], ["O", 0.2957, 0.8096, 0.3224], ["Ca", 0.5774, 0.3831, 0.3663], ["O", 0.8099, 0.8736, 0.2835], ["O", 0.3874, 0.6081, 0.7354], ["O", 0.5389, 0.4439, 0.8105], ["O", 0.6983, 0.4594, 0.9635], ["O", 0.521, 0.187, 0.2868], ["O", 0.2329, 0.8296, 0.8219], ["Ti", 0.0526, 0.3416, 0.9662], ["O", 0.8171, 0.1126, 0.4434], ["Ti", 0.3439, 0.5907, 0.0843], ["O", 0.3676, 0.7425, 0.0287], ["Ti", 0.6489, 0.3152, 0.8544], ["O", 0.2323, 0.0375, 0.2245], ["Ti", 0.8206, 0.1461, 0.0941], ["O", 0.1997, 0.6047, 0.9933], ["Ti", 0.5674, 0.2149, 0.127], ["Ti", 0.0528, 0.5697, 0.865], ["O", 0.8805, 0.3007, 0.558], ["O", 0.4565, 0.6771, 0.4606], ["O", 0.852, 0.0365, 0.9602], ["Ti", 0.1677, 0.3292, 0.7233], ["Ti", 0.5468, 0.4544, 0.0216], ["Ti", 0.3557, 0.1407, 0.2863], ["Ca", 0.1065, 0.8874, 0.6277], ["O", 0.2055, 0.5623, 0.4636], ["O", 0.8005, 0.7155, 0.4288], ["Ti", 0.8888, 0.4468, 0.617], ["O", 0.0274, 0.7363, 0.5127], ["Ti", 0.6877, 0.7617, 0.2824], ["Ti", 0.7607, 0.9831, 0.5978], ["Ti", 0.3275, 0.2893, 0.997], ["Ca", 0.6672, 0.0477, 0.8775], ["Ca", 0.9263, 0.8957, 0.1098], ["O", 0.4474, 0.8283, 0.6903], ["O", 0.3756, 0.0526, 0.4236], ["O", 0.1255, 0.025, 0.4774], ["O", 0.5131, 0.2905, 0.9707], ["Ca", 0.724, 0.5647, 0.786], ["O", 0.1626, 0.2231, 0.5946], ["O", 0.147, 0.4323, 0.8539], ["Ti", 0.8329, 0.2549, 0.3779], ["Ca", 0.8228, 0.4243, 0.125], ["O", 0.6097, 0.6903, 0.8781], ["O", 0.6415, 0.083, 0.0982], ["O", 0.7149, 0.9057, 0.7401], ["Ca", 0.1389, 0.3683, 0.4384], ["Ca", 0.9845, 0.1277, 0.5683], ["O", 0.5186, 0.4807, 0.5458], ["Ti", 0.0896, 0.6046, 0.5671], ["O", 0.6067, 0.2068, 0.7474], ["O", 0.1484, 0.851, 0.0873], ["Ti", 0.1858, 0.8935, 0.245], ["O", 0.6454, 0.5987, 0.3461], ["O", 0.3866, 0.1813, 0.108], ["O", 0.9293, 0.5474, 0.7452], ["O", 0.2611, 0.7648, 0.5554], ["Ti", 0.3143, 0.6673, 0.3924], ["Ti", 0.9173, 0.8245, 0.4151], ["O", 0.7821, 0.4092, 0.3403], ["O", 0.2765, 0.2334, 0.8571], ["O", 0.8052, 0.1087, 0.688], ["O", 0.1491, 0.6359, 0.7217], ["O", 0.5872, 0.379, 0.1618], ["O", 0.7506, 0.2269, 0.2224], ["Ti", 0.2515, 0.1007, 0.5282], ["Ca", 0.4474, 0.8836, 0.4847], ["O", 0.7627, 0.369, 0.7339], ["O", 0.7516, 0.5228, 0.561], ["O", 0.0954, 0.0718, 0.9871], ["O", 0.6678, 0.7728, 0.1134], ["O", 0.0384, 0.8623, 0.2986], ["Ti", 0.9867, 0.0972, 0.8768], ["O", 0.8999, 0.9194, 0.5411], ["Ca", 0.2446, 0.0355, 0.8509], ["Ca", 0.0829, 0.1673, 0.1962], ["O", 0.6285, 0.9777, 0.5167], ["Ti", 0.3088, 0.7361, 0.7067], ["O", 0.9415, 0.2568, 0.0626], ["Ti", 0.6104, 0.6089, 0.5131], ["O", 0.1776, 0.3053, 0.0706], ["O", 0.6588, 0.2623, 0.4909], ["O", 0.8658, 0.5954, 0.2243], ["O", 0.959, 0.5257, 0.4768], ["Ti", 0.1851, 0.7577, 0.9664], ["O", 0.9762, 0.4748, 0.9847], ["O", 0.0456, 0.0235, 0.7533], ["Ti", 0.4347, 0.475, 0.6893], ["O", 0.0322, 0.7153, 0.9157], ["O", 0.3684, 0.4445, 0.0195], ["O", 0.2632, 0.2371, 0.3524], ["O", 0.9882, 0.2678, 0.3453], ["Ti", 0.5434, 0.7565, 0.0095], ["O", 0.7321, 0.233, 0.9598], ["O", 0.0289, 0.2499, 0.825], ["Ca", 0.6766, 0.03, 0.3161], ["O", 0.0739, 0.4254, 0.6274], ["O", 0.5463, 0.8838, 0.9113], ["Ti", 0.8229, 0.5576, 0.3693], ["O", 0.5776, 0.8463, 0.3268], ["O", 0.3107, 0.3826, 0.6645], ["O", 0.2863, 0.0177, 0.6564], ["Ti", 0.5908, 0.8052, 0.7616], ["O", 0.6363, 0.6973, 0.6439], ["O", 0.322, 0.5892, 0.2469], ["Ti", 0.729, 0.241, 0.6308], ["O", 0.5145, 0.5953, 0.0754]]}, "run_times": ["r²SCAN and HSE06 on the channel's crystal in our DFT code (8 atoms): 8 s on 16 vCPUs (Intel Xeon).", "melt and quench of the insulator on the channel with PET-MAD, 10 runs (280 atoms): 1,020 to 1,749 s each on 16 vCPUs (AMD EPYC, Intel Xeon).", "r²SCAN relaxation of the stack in our DFT code, 10 runs (376 atoms): 242 to 512 s each on 16 vCPUs (Intel Xeon).", "melt, quench and vibrations of the glass with PET-MAD, on its energy's gradient, 6 runs (108 atoms): 2,943 to 4,393 s each on 4 vCPUs (AMD EPYC).", "r²SCAN relaxation of the glass in our DFT code, 6 runs (108 atoms): 282 to 635 s each on 16 vCPUs (AMD EPYC, Intel Xeon).", "levels of the glass in our DFT code, once with HSE06 and twice with dielectric-dependent PBE0, 6 runs (108 atoms): 294 to 841 s each on 16 vCPUs (AMD EPYC, Intel Xeon)."]}